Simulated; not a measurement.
{"formula": "Sr2Pd6InGe", "space_group": "C2/m", "property": "Bader charges", "method": {"name": "r²SCAN, with Bader's analysis of the density", "program": "our DFT code", "known_error": "In our tests on over 100 crystals, our DFT code's and VASP's mean charges of an element differed by 0.01 e in the median, and by about 0.3 e at most, in perchlorates, where our DFT code's match a calculation with all the electrons."}, "notes": ["Sites are numbered by element in the order of the structure's list, and are given only where an element's atoms differ by 0.05 e or more.", "A Bader charge is not an oxidation state: in a salt it's usually smaller, and in an alloy it also counts how the atoms share the space.", "Our own script averages the atoms' charges, and gives any maximum of the density on a bond between two like atoms of a non-metal or metalloid to those atoms.", "Electrons between the atoms, as in an electride, count as an atom's unless the density has a maximum there."], "values": {"mean_charges_e": {"Sr": 1.44, "Pd": -0.58, "In": 0.34, "Ge": 0.23}, "charges_of_unlike_sites_e": {"Pd1": -0.49, "Pd2": -0.62}, "mean_basin_volumes_Å3": {"Sr": 20.0, "Pd": 23.2, "In": 21.9, "Ge": 17.1}}, "structure": {"cell": {"a": 12.078, "b": 5.615, "c": 8.538, "beta": 131.12}, "sites": [["Sr", "4i", 0.2512, 0, 0.7878], ["Pd", "4i", 0.2516, 0, 0.3958], ["Pd", "8j", 0.0145, 0.2475, 0.2797], ["In", "2a", 0, 0, 0], ["Ge", "2d", 0, 0.5, 0.5]], "relaxed_in": "r²SCAN", "starting_structure": "a calculated one from the Alexandria database"}, "ground_state": {"method": "r²SCAN", "program": "our DFT code", "energy_above_hull_meV_per_atom": 79, "magnetic_order": "none"}, "run_times": {"this_property": ["Our DFT code, r²SCAN single point with Bader charges (10 atoms, 486 k-points): 18 s on 16 vCPUs (AMD EPYC)."]}}